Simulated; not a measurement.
{"formula": "LaMnAl4", "space_group": "Pmma", "property": "Bader charges", "method": {"name": "r²SCAN, with Bader's analysis of the density", "program": "our DFT code", "known_error": "In our tests on over 100 crystals, our DFT code's and VASP's mean charges of an element differed by 0.01 e in the median, and by about 0.3 e at most, in perchlorates, where our DFT code's match a calculation with all the electrons."}, "notes": ["Sites are numbered by element in the order of the structure's list, and are given only where an element's atoms differ by 0.05 e or more.", "A Bader charge is not an oxidation state: in a salt it's usually smaller, and in an alloy it also counts how the atoms share the space.", "Our own script averages the atoms' charges, and gives any maximum of the density on a bond between two like atoms of a non-metal or metalloid to those atoms.", "Electrons between the atoms, as in an electride, count as an atom's unless the density has a maximum there.", "The remaining notes are on the crystal's structure and ground state.", "r²SCAN can give a metal moments that are too large, or that the real one lacks, and can choose the wrong order."], "values": {"mean_charges_e": {"La": 1.21, "Mn": -2.58, "Al": 0.34}, "charges_of_unlike_sites_e": {"Al1": 0.91, "Al2": 0.16, "Al3": 0.14}, "mean_basin_volumes_Å3": {"La": 23.1, "Mn": 25.8, "Al": 16.1}}, "structure": {"cell": {"a": 7.817, "b": 4.123, "c": 7.034}, "sites": [["La", "2e", 0.25, 0, 0.3811], ["Mn", "2e", 0.25, 0, 0.8015], ["Al", "2a", 0, 0, 0], ["Al", "2f", 0.25, 0.5, 0.0401], ["Al", "4j", 0.0639, 0.5, 0.7041]], "relaxed_in": "r²SCAN", "starting_structure": "a calculated one from the Alexandria database"}, "ground_state": {"method": "r²SCAN", "program": "our DFT code", "energy_above_hull_meV_per_atom": 63, "magnetic_order": "antiferromagnetic"}, "run_times": {"this_property": ["Our DFT code, r²SCAN single point with Bader charges (12 atoms, 400 k-points, spin-polarised): 56 s on 16 vCPUs (AMD EPYC)."]}}